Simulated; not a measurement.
{"formula": "CuInS2", "space_group": "I-42d", "property": "a calculation that gave no result", "of": "the optical frequencies, with the atoms that move in each", "method": {"name": "lattice dynamics at Γ, starting from the crystal as relaxed in LAK", "program": "VASP 6.6.1", "in_general": "The harmonic frequencies at the zone centre of the primitive cell are calculated in the ground state's own method and magnetic order, for a metal or an insulator. They leave out the longitudinal shift, anharmonicity and the rest of the zone, so they can't show that a crystal is stable. Against 15 or more crystals' measurements, r²SCAN's and HSE06's highest frequency was typically 2 or 3% off, more if soft. Our DFT code gives the force constants, or VASP the forces on displaced atoms, from which our own scripts take them. The scripts impose the crystal's symmetry and the acoustic sum rule, and find the modes."}, "notes": ["Its times may leave out other runs that it had begun."], "structure": {"cell": {"a": 5.614, "c": 11.332}, "sites": [["Cu", "4a", 0, 0, 0], ["In", "4b", 0, 0, 0.5], ["S", "8d", 0.2272, 0.25, 0.125]], "relaxed_in": "LAK", "starting_structure": "a measured one from the Crystallography Open Database"}, "notes_on_the_results": {"notes": ["VASP's forces in the displaced cells contradict one another, since two force constants that have to be equal differ by 1.1 eV/Å²."]}, "run_times": {"this_calculation": ["VASP, LAK forces in one displaced cell for Γ phonons, 7 runs (8 atoms, 200 k-points): 2.5 to 4.0 min each on 16 vCPUs, summing to 23 min."]}}